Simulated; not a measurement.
{"molecule": "FeBr(CO)", "what": "How bromo(carbonyl)iron ionises, takes up an electron and breaks into ions, in the gas", "formula": "CBrFeO", "ligands": {"CO": "carbonyl"}, "about": "Each species is calculated as one molecule in vacuum, in its lowest form found. Molecules are chosen to fill series, and some have never been made.", "series": ["The ions of MBr(CO), in the gas", "The ions of Fe(CO)X, in the gas", "The ions of FeBrₙ(CO), in the gas", "The ions of FeBr(CO)ₙ, in the gas", "Ions by the loss of Br from MBr(CO), in the gas", "Ions by the loss of X from Fe(CO)X, in the gas", "Ions by the loss of Br from FeBr(CO)ₙ, in the gas", "Ions by the loss of CO from MBr(CO), in the gas", "Ions by the loss of CO from Fe(CO)X, in the gas", "Ions by the loss of CO from FeBrₙ(CO), in the gas", "Ions by the loss of CO from FeBr(CO)ₙ, in the gas"], "method": {"program": "PySCF 2.15.1, with density fitting. Our own code converges most of its orbitals, by direct minimisation, moves the atoms, and does some of its sums in a faster order.", "structures": "Relaxed in ωB97X-D3(BJ) and def2-TZVP (def2-SVP on C and H past 12 atoms), with core potentials beyond Kr, and with diffuse s and p functions for an anion. Differences of its forces gave the harmonic vibrations. Hirshfeld's charges and spins rest on spherical, spin-restricted Hartree–Fock atoms in their ground configurations, with fractional fillings.", "search": "A neutral's shapes, conformers and spins were searched with the learned potential OrbMol-v2, and then with DFT. Each ion was relaxed in its likely spins, first in def2-SVP, from the neutral's structure, from forms that the potential proposed and, with up to 8 atoms, from stretched and bent ones. It's the lowest form that any start reached, even if its bonds changed. Other isomers weren't searched for, and may lie lower.", "energies": "Differences of single points on those structures, with all electrons and scalar relativity (X2C), in x2c-TZVPPall with diffuse s, p and d functions (on H, x2c-TZVPall with a diffuse s). Each electronic state is the lowest found in ωB97X-D3(BJ), and the other methods start from it. Open shells are unrestricted, and so is a singlet where that was found to lower it. The main method is ωB97M-V, whose VV10 term is added after convergence, and B2GP-PLYP is a double hybrid. Each species has the spin that is lowest in ωB97M-V, unless all three other functionals put another lower. PBE0, and r²SCAN more so, tend to spread a hole or an extra electron too widely, which makes such ions too stable. An anion counts only if it holds its electron, in ωB97M-V and at its own structure, since the energy of one that doesn't depends on the basis.", "CCSD(T)": "On BHandHLYP's determinant of the same state, in x2c-QZVPPall with diffuse s to f functions (on H, x2c-TZVPPall with diffuse s and p). The empty orbitals are cut to the natural ones with fillings over about 10⁻⁴, and MP2 adds the rest. The valence is correlated, with the outer core of groups 1 to 12 and the filled d shell of groups 13 and 14. It isn't extrapolated to a complete basis.", "shared_terms": "Every method's value includes the same spin–orbit shift, from two-component X2C with Boettger's screening, in a split-valence basis, with 30% exact and 70% non-collinear Slater exchange, whose spin part is scaled where a transition metal's spin would otherwise change. In tests that scaling itself lowered a state by up to 0.14 eV (2% of an ionisation energy), and which states had it isn't recorded. The shift can also miss much of a degenerate level's lowering, which matters most in small radicals of heavy metals. Adiabatic values and thresholds are for 0 K, with the same unscaled zero-point energies. Vertical ones have none. An affinity is positive where the anion lies below the neutral.", "neutrals_whose_search_was_refined_in_PBE0-D3(BJ)_in_dft": ["FeBr", "CO"]}, "checks_against_measurements": ["On 24 measured vertical ionisation energies of transition metals' compounds (d⁰ and d¹⁰ halides and oxides, metallocenes and two carbonyls), ωB97M-V is off by a mean of 0.22 eV (2.3%), which passes the limit of 5% that was set beforehand, as do its trends. It had no case like this one, so this counts as unchecked.", "On 23 measured adiabatic ionisation energies of transition metals' compounds (small oxides, carbonyls, Cp compounds and three monofluorides), ωB97M-V is off by a mean of 0.22 eV (2.9%), which passes the limit of 5% that was set beforehand, as do its trends. It had no case like this one, so this counts as unchecked.", "On 36 measured adiabatic electron affinities of transition metals' compounds (mostly oxides and carbonyls, with only two halides), ωB97M-V is off by a mean of 0.20 eV (9.8%), which passes the limit of 12% that was set beforehand, as do its trends. It had no case like this one, so this counts as unchecked.", "On 14 measured vertical detachment energies (two thirds of them of metal halides' closed-shell anions), ωB97M-V is off by a mean of 0.13 eV (2.7%), but that is too few to judge. It gave no value for 1 more. Its mean signed error is -2.0%, and its largest is 0.22 eV. Its differences between related molecules are 17% off, and 5 of the 5 that are clearly not zero have the right sign. The other methods' mean errors are PBE0-D3(BJ) 11.1% on 14, r²SCAN-D4 15.0% on 14, B2GP-PLYP-D3(BJ) 5.4% on 14, CCSD(T) 1.2% on 14.", "On 16 measured thresholds of dissociative ionisation (of halomethanes, three hydrides and three carbonyls), ωB97M-V is off by a mean of 0.25 eV (2.1%), which passes the limit of 3% that was set beforehand, as do its trends. It had no case like this one, so this counts as unchecked.", "Vertical affinities and the other thresholds have no check of their own."], "check_of_the_search": "120 of these molecules, of up to 25 atoms, were drawn at random and calculated again from other starts, with twice the search. Of 63 main-group ones, 59 kept their ionisation energies and adiabatic affinity within 0.05 eV (about 0.5% of an ionisation energy), and in 1 a value changed by over 0.2 eV or only one search found the ion. Of 57 with a transition metal, 54 kept their ionisation energies and adiabatic affinity within 0.05 eV (about 0.5% of an ionisation energy), and in none a value changed by over 0.2 eV or only one search found the ion.", "check_in_a_second_code": "Psi4 1.11 repeated ωB97M-V's single points for 56 small molecules drawn at random, from its own first guess and with no search for the electronic state. Of 99 adiabatic ionisation energies and affinities, 88 agree within 0.02 eV (about 0.2% of an ionisation energy, or 1% of an affinity), and 9 differ by over 0.1 eV. In 8 of those Psi4's total energies are the higher, as they would be if it stopped in a higher state. The median difference is 0.3 meV. ", "doubts": ["Some of these results are doubtful; see the notes after them."], "ionisation": {"vertical_ionisation_energy": {"eV": {"ωB97M-V": 8.7, "PBE0-D3(BJ)": 8.64, "r²SCAN-D4": 8.74, "B2GP-PLYP-D3(BJ)": 8.99, "CCSD(T)": 8.66}, "agreement": "They agree on its sign, and span 0.35 eV (4% of ωB97M-V's).", "of_which_eV": {"spin–orbit": -0.07}}, "adiabatic_ionisation_energy": {"eV": {"ωB97M-V": 8.02, "PBE0-D3(BJ)": 8.19, "r²SCAN-D4": 8.53, "B2GP-PLYP-D3(BJ)": 8.37, "CCSD(T)": 8.1}, "agreement": "They agree on its sign, and span 0.51 eV (6% of ωB97M-V's).", "of_which_eV": {"zero-point": -0.01, "spin–orbit": -0.01}}, "the_ion's_relaxation_from_the_neutral's_structure_in_ωB97M-V_eV": -0.74, "the_orbital_that_is_emptied_in_ωB97M-V": {"percent_on": {"Fe 3d": 62, "Br 4p": 22, "C 2p": 8, "O 2p": 6}, "rms_radius_Å": 1.7, "without_that_electron_it_is_a": "quintet"}}, "attachment": {"vertical_electron_affinity": {"eV": {"ωB97M-V": 1.25, "PBE0-D3(BJ)": 1.17, "r²SCAN-D4": 1.31, "B2GP-PLYP-D3(BJ)": 0.71, "CCSD(T)": 1.44}, "agreement": "They agree on its sign, and span 0.73 eV (58% of ωB97M-V's).", "of_which_eV": {"spin–orbit": 0.0}}, "adiabatic_electron_affinity": {"eV": {"ωB97M-V": 1.44, "PBE0-D3(BJ)": 1.38, "r²SCAN-D4": 1.49, "B2GP-PLYP-D3(BJ)": 1.02, "CCSD(T)": 1.69}, "agreement": "They agree on its sign, and span 0.67 eV (47% of ωB97M-V's).", "of_which_eV": {"zero-point": -0.01, "spin–orbit": 0.0}}, "anion's_vertical_detachment_energy": {"eV": {"ωB97M-V": 1.68, "PBE0-D3(BJ)": 1.53, "r²SCAN-D4": 1.57, "B2GP-PLYP-D3(BJ)": 1.18, "CCSD(T)": 1.78}, "agreement": "They agree on its sign, and span 0.60 eV (36% of ωB97M-V's).", "of_which_eV": {"spin–orbit": 0.0}}, "the_ion's_relaxation_from_the_neutral's_structure_in_ωB97M-V_eV": -0.2, "the_extra_electron's_orbital_in_the_relaxed_anion_in_ωB97M-V": {"percent_on": {"Fe 3d": 56, "Fe 4s": 41}, "rms_radius_Å": 1.5, "without_that_electron_it_is_a": "quartet"}}, "breaking": {"a_threshold_is": "The least energy that an electron has to bring, for two parts at rest in their lowest forms. An ion can appear later than that, since no barrier or rate of breaking is calculated, and attachment happens only at the molecule's resonances, which aren't calculated either. A negative threshold means that the step gives out energy. To break a bond into neutrals or an ion pair, an electron usually has to excite the molecule first, which can take several eV more than the energy given. Only the breaks that are listed were calculated, and another, such as one within a ligand or the loss of H2 or HX, may need less.", "breaks": [{"parts": [{"species": "Fe(CO)", "name": "carbonyliron", "spins": {"Fe(CO)": "quintet", "Fe(CO)⁺": "quartet", "Fe(CO)⁻": "quartet"}, "in_ωB97M-V_eV": {"adiabatic ionisation energy": 6.3, "adiabatic electron affinity": 0.97}}, {"species": "Br", "name": "bromine atom", "spins": {"Br": "doublet", "Br⁺": "triplet", "Br⁻": "singlet"}, "in_ωB97M-V_eV": {"adiabatic ionisation energy": 11.71, "adiabatic electron affinity": 3.23}}], "thresholds": [{"bond dissociation energy at 0 K": "FeBr(CO) → Fe(CO) + Br", "eV": {"ωB97M-V": 4.36, "PBE0-D3(BJ)": 4.29, "r²SCAN-D4": 4.31, "B2GP-PLYP-D3(BJ)": 4.37, "CCSD(T)": 4.37}, "agreement": "They agree on its sign, and span 0.08 eV (2% of ωB97M-V's).", "of_which_eV": {"zero-point": -0.05, "spin–orbit": -0.15}}, {"dissociative ionisation": "e⁻ + FeBr(CO) → Fe(CO)⁺ + Br + 2 e⁻", "eV": {"ωB97M-V": 10.66, "PBE0-D3(BJ)": 10.99, "r²SCAN-D4": 11.37, "B2GP-PLYP-D3(BJ)": 10.98, "CCSD(T)": 11.06}, "agreement": "They agree on its sign, and span 0.71 eV (7% of ωB97M-V's).", "of_which_eV": {"zero-point": -0.03, "spin–orbit": -0.15}, "dissociation_energy_of_FeBr(CO)⁺_into_these_in_ωB97M-V_eV": 2.64}, {"dissociative ionisation": "e⁻ + FeBr(CO) → Fe(CO) + Br⁺ + 2 e⁻", "eV": {"ωB97M-V": 16.07, "PBE0-D3(BJ)": 16.04, "r²SCAN-D4": 16.12, "B2GP-PLYP-D3(BJ)": 16.04, "CCSD(T)": 16.04}, "agreement": "They agree on its sign, and span 0.08 eV (0% of ωB97M-V's).", "of_which_eV": {"zero-point": -0.05, "spin–orbit": -0.2}, "dissociation_energy_of_FeBr(CO)⁺_into_these_in_ωB97M-V_eV": 8.05}, {"dissociative attachment": "e⁻ + FeBr(CO) → Fe(CO)⁻ + Br", "eV": {"ωB97M-V": 3.39, "PBE0-D3(BJ)": 3.45, "r²SCAN-D4": 3.42, "B2GP-PLYP-D3(BJ)": 3.65, "CCSD(T)": 3.17}, "agreement": "They agree on its sign, and span 0.48 eV (14% of ωB97M-V's).", "of_which_eV": {"zero-point": -0.05, "spin–orbit": -0.15}, "dissociation_energy_of_FeBr(CO)⁻_into_these_in_ωB97M-V_eV": 4.83}, {"dissociative attachment": "e⁻ + FeBr(CO) → Fe(CO) + Br⁻", "eV": {"ωB97M-V": 1.13, "PBE0-D3(BJ)": 1.02, "r²SCAN-D4": 0.98, "B2GP-PLYP-D3(BJ)": 1.14, "CCSD(T)": 1.11}, "agreement": "They agree on its sign, and span 0.16 eV (14% of ωB97M-V's).", "of_which_eV": {"zero-point": -0.05, "spin–orbit": 0.0}, "dissociation_energy_of_FeBr(CO)⁻_into_these_in_ωB97M-V_eV": 2.57}, {"ion pair": "e⁻ + FeBr(CO) → Fe(CO)⁺ + Br⁻ + e⁻", "eV": {"ωB97M-V": 7.43, "PBE0-D3(BJ)": 7.73, "r²SCAN-D4": 8.04, "B2GP-PLYP-D3(BJ)": 7.74, "CCSD(T)": 7.8}, "agreement": "They agree on its sign, and span 0.61 eV (8% of ωB97M-V's).", "of_which_eV": {"zero-point": -0.03, "spin–orbit": 0.0}}]}, {"parts": [{"species": "FeBr", "name": "iron monobromide", "spins": {"FeBr": "sextet", "FeBr⁺": "quintet", "FeBr⁻": "quintet"}, "in_ωB97M-V_eV": {"adiabatic ionisation energy": 7.71, "adiabatic electron affinity": 1.82}}, {"species": "CO", "name": "carbon monoxide", "spins": {"CO": "singlet", "CO⁺": "doublet"}, "in_ωB97M-V_eV": {"adiabatic ionisation energy": 14.21}, "notes": ["No form of CO⁻ was found that holds its electron and lies less than 1 eV above CO, in ωB97X-D3(BJ) and without zero-point energy."]}], "thresholds": [{"bond dissociation energy at 0 K": "FeBr(CO) → FeBr + CO", "eV": {"ωB97M-V": 1.6, "PBE0-D3(BJ)": 1.74, "r²SCAN-D4": 2.16, "B2GP-PLYP-D3(BJ)": 1.88, "CCSD(T)": 1.62}, "agreement": "They agree on its sign, and span 0.56 eV (35% of ωB97M-V's).", "of_which_eV": {"zero-point": -0.07, "spin–orbit": 0.0}}, {"dissociative ionisation": "e⁻ + FeBr(CO) → FeBr⁺ + CO + 2 e⁻", "eV": {"ωB97M-V": 9.31, "PBE0-D3(BJ)": 9.57, "r²SCAN-D4": 9.99, "B2GP-PLYP-D3(BJ)": 9.74, "CCSD(T)": 9.51}, "agreement": "They agree on its sign, and span 0.68 eV (7% of ωB97M-V's).", "of_which_eV": {"zero-point": -0.07, "spin–orbit": -0.01}, "dissociation_energy_of_FeBr(CO)⁺_into_these_in_ωB97M-V_eV": 1.29}, {"dissociative ionisation": "e⁻ + FeBr(CO) → FeBr + CO⁺ + 2 e⁻", "eV": {"ωB97M-V": 15.82, "PBE0-D3(BJ)": 15.71, "r²SCAN-D4": 15.99, "B2GP-PLYP-D3(BJ)": 15.9, "CCSD(T)": 15.62}, "agreement": "They agree on its sign, and span 0.37 eV (2% of ωB97M-V's).", "of_which_eV": {"zero-point": -0.07, "spin–orbit": 0.0}, "dissociation_energy_of_FeBr(CO)⁺_into_these_in_ωB97M-V_eV": 7.8}, {"dissociative attachment": "e⁻ + FeBr(CO) → FeBr⁻ + CO", "eV": {"ωB97M-V": -0.22, "PBE0-D3(BJ)": 0.15, "r²SCAN-D4": 0.43, "B2GP-PLYP-D3(BJ)": 0.32, "CCSD(T)": -0.09}, "agreement": "They disagree on its sign, and span 0.65 eV (295% of ωB97M-V's).", "of_which_eV": {"zero-point": -0.08, "spin–orbit": 0.0}, "dissociation_energy_of_FeBr(CO)⁻_into_these_in_ωB97M-V_eV": 1.22}, {"ion pair": "e⁻ + FeBr(CO) → FeBr⁻ + CO⁺ + e⁻", "eV": {"ωB97M-V": 13.99, "PBE0-D3(BJ)": 14.13, "r²SCAN-D4": 14.26, "B2GP-PLYP-D3(BJ)": 14.34, "CCSD(T)": 13.91}, "agreement": "They agree on its sign, and span 0.43 eV (3% of ωB97M-V's).", "of_which_eV": {"zero-point": -0.07, "spin–orbit": 0.0}}]}], "notes": ["In ωB97M-V the lowest dissociative ionisation here is e⁻ + FeBr(CO) → FeBr⁺ + CO + 2 e⁻, at 9.31 eV. It's the lowest in the other methods too.", "In ωB97M-V the lowest dissociative attachment here is e⁻ + FeBr(CO) → FeBr⁻ + CO, at -0.22 eV. It's the lowest in the other methods too."]}, "structures": [{"species": "FeBr(CO)", "spin": "quartet", "⟨S²⟩_in_ωB97M-V": 3.84, "spins_relaxed": ["doublet", "quartet"], "starts_relaxed": {"by the learned potential": 66, "by DFT": 10}, "in_ωB97X-D3(BJ)": {"parts": [{"part": "Fe", "count": 1, "Hirshfeld_charge_e": 0.34, "Hirshfeld_spin": 3.12}, {"part": "Br", "count": 1, "distances_Å": {"Fe–Br": 2.309}, "Hirshfeld_charge_e": -0.32, "Hirshfeld_spin": 0.02}, {"part": "CO", "count": 1, "distances_Å": {"Fe–C": 1.837}, "Hirshfeld_charge_e": -0.02, "Hirshfeld_spin": -0.14}], "angles_degrees": {"Br–Fe–C": [180]}, "zero_point_energy_eV": 0.229, "harmonic_wavenumbers_cm⁻¹": "32 37 267 364 366 488 2139", "atoms_Å": "Fe 0.000 0.000 0.000; Br 1.566 -1.529 0.735; C -1.239 1.220 -0.592; O -2.004 1.976 -0.963"}}, {"species": "FeBr(CO)⁺", "spin": "quintet", "⟨S²⟩_in_ωB97M-V": 6.01, "spins_relaxed": ["singlet", "triplet", "quintet"], "starts_relaxed": {"by the learned potential": 26, "by DFT": 7}, "in_ωB97X-D3(BJ)": {"parts": [{"part": "Fe", "count": 1, "Hirshfeld_charge_e": 0.69, "Hirshfeld_spin": 3.68}, {"part": "Br", "count": 1, "distances_Å": {"Fe–Br": 2.197}, "Hirshfeld_charge_e": -0.01, "Hirshfeld_spin": 0.27}, {"part": "CO", "count": 1, "distances_Å": {"Fe–C": 2.203}, "Hirshfeld_charge_e": 0.33, "Hirshfeld_spin": 0.05}], "angles_degrees": {"Br–Fe–C": [178]}, "zero_point_energy_eV": 0.222, "harmonic_wavenumbers_cm⁻¹": "16 22 230 266 268 412 2375", "atoms_Å": "Fe 0.000 0.000 0.000; Br 1.520 -1.427 0.693; C -1.510 1.415 -0.758; O -2.270 2.127 -1.144"}}, {"species": "FeBr(CO)⁻", "spin": "triplet", "⟨S²⟩_in_ωB97M-V": 2.44, "spins_relaxed": ["singlet", "triplet", "quintet"], "starts_relaxed": {"by the learned potential": 42, "by DFT": 13}, "in_ωB97X-D3(BJ)": {"parts": [{"part": "Fe", "count": 1, "Hirshfeld_charge_e": -0.12, "Hirshfeld_spin": 2.5}, {"part": "Br", "count": 1, "distances_Å": {"Fe–Br": 2.346}, "Hirshfeld_charge_e": -0.45, "Hirshfeld_spin": 0.02}, {"part": "CO", "count": 1, "distances_Å": {"Fe–C": 1.715}, "Hirshfeld_charge_e": -0.42, "Hirshfeld_spin": -0.52}], "angles_degrees": {"Br–Fe–C": [180]}, "zero_point_energy_eV": 0.237, "harmonic_wavenumbers_cm⁻¹": "75 77 236 468 469 586 1913", "atoms_Å": "Fe 0.000 0.000 0.000; Br 1.254 -1.955 0.331; C -0.917 1.429 -0.243; O -1.548 2.410 -0.410"}}], "notes_on_the_results": {"doubts": ["ωB97M-V is 0.41 eV from CCSD(T) for e⁻ + FeBr(CO) → Fe(CO)⁺ + Br + 2 e⁻ (and over 0.35 eV for 1 more threshold), so the main value is unsure.", "In ωB97M-V, FeBr(CO)⁻ is a mixture of spins (⟨S²⟩ is 2.44, against 2.00 for a pure triplet), and no energy is corrected for that.", "The methods disagree on the spin of Fe(CO): the triplet is lower in ωB97M-V, by up to 0.18 eV. The relaxed Fe(CO) is taken as the quintet in every method.", "The methods disagree on the spin of Fe(CO): in CCSD(T) the triplet, at the anion's structure, is 0.06 eV below the relaxed quintet that is given, in electronic energy.", "In ωB97M-V, Fe(CO)⁻ is a mixture of spins (⟨S²⟩ is 4.17, against 3.75 for a pure quartet), and no energy is corrected for that.", "The methods disagree on the spin of FeBr: the quartet is lower in ωB97M-V, by up to 0.17 eV. The relaxed FeBr is taken as the sextet in every method.", "In ωB97M-V, FeBr(CO)⁻ at the neutral's structure is a mixture of spins (⟨S²⟩ is 2.55, against 2.00 for a pure triplet), and no energy is corrected for that."]}, "run_times": ["search over shapes, conformers and spins, with the learned potential OrbMol-v2, 2 runs (3 to 4 atoms): 19 to 28 s each on 4 vCPUs (AMD EPYC).", "ωB97X-D3(BJ) relaxations of a neutral species, with its vibrations, and its single points in four functionals and with spin–orbit coupling, and its ions at that structure, its Hartree–Fock orbitals and its dipole in small fields, in PySCF, 5 runs (1 to 4 atoms): 18 to 1,322 s each on 4 vCPUs (AMD EPYC).", "CCSD(T) in a quadruple-zeta basis, in PySCF, 6 runs (4 atoms): 189 to 507 s each on 16 vCPUs (AMD EPYC, Intel Xeon).", "search over the ions' shapes, conformers and spins, with the learned potential OrbMol-v2, 2 runs (3 to 4 atoms): 19 to 23 s each on 4 vCPUs (AMD EPYC).", "ωB97X-D3(BJ) relaxations of a cation, with its vibrations, and its single points in four functionals and with spin–orbit coupling, in PySCF, 5 runs (1 to 4 atoms): 17 to 434 s each on 4 vCPUs (AMD EPYC, Intel Xeon).", "ωB97X-D3(BJ) relaxations of an anion, with its vibrations, and its single points in four functionals and with spin–orbit coupling, in PySCF, 4 runs (1 to 4 atoms): 22 to 964 s each on 4 vCPUs (AMD EPYC).", "CCSD(T) in a quadruple-zeta basis, in PySCF, 6 runs (2 to 3 atoms): 73 to 421 s each on 8 vCPUs (AMD EPYC).", "CCSD(T) in a quadruple-zeta basis, in PySCF, 5 runs (1 to 2 atoms): 7 to 16 s each on 4 vCPUs (AMD EPYC).", "ωB97X-D3(BJ) relaxations of an anion, in PySCF (2 atoms): 14 s on 4 vCPUs (AMD EPYC)."]}